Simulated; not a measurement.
{"formula": "FeHf2F11", "space_group": "Ibam", "property": "electric field gradients and quadrupole couplings", "method": {"name": "r²SCAN+U (U = 2.5 eV on Fe)", "program": "dft", "known_error": "In our tests on 74 crystals, none a known magnet or with a U, 83 quadrupole couplings lay typically 10% from the measured ones, but small ones can be far off, and in four salts with nearly degenerate d orbitals Fe's Mössbauer splittings were mostly 1.6 to 3 times too large."}, "notes": ["The gradients are for atoms at rest. Vzz is the tensor's principal value of largest size. A coupling is the size of eQVzz/h, for the isotope's tabulated quadrupole moment Q (Stone, IAEA, INDC(NDS)-0833, 2021). A site's number counts its element's sites in the structure's order.", "Spin–orbit coupling is left out, which can move the gradients at and beside Hf. In our tests it moved some heavy elements' by next to nothing, and Bi's in Bi₂Se₃ by over half.", "The gradients are those of the magnetic state, whose order, uneven filling of the orbitals or slight distortion can give a site a gradient or an asymmetry that the structure's symmetry forbids. Where it makes a site's atoms differ, the largest is given. An NQR line leaves out the hyperfine field of that order, which would split it.", "The remaining notes are on the crystal's structure and ground state.", "In our tests on five chlorides and bromides, the gap in r²SCAN with a U was up to 1.5 eV too narrow. We have tested no fluoride, whose gap may be several eV too narrow.", "r²SCAN+U can choose the wrong magnetic order, or give one to a crystal that really has none."], "structure": {"cell": {"a": 7.748, "b": 9.57, "c": 10.095}, "sites": [["Fe", "4a", 0, 0, 0.25], ["Hf", "8j", 0.1265, 0.3112, 0], ["F", "4d", 0.5, 0, 0], ["F", "8j", 0.1375, 0.715, 0], ["F", "16k", 0.0805, 0.1395, 0.131], ["F", "16k", 0.2372, 0.4013, 0.152]], "relaxed_in": "r²SCAN+U (U = 2.5 eV on Fe)", "starting_structure": "a calculated one from the Alexandria database"}, "values": {"sites": {"Fe": {"Vzz_1e21_V_per_m2": 9.38, "asymmetry": 0.42}, "Hf": {"Vzz_1e21_V_per_m2": -9.89, "asymmetry": 0.73, "Vzz_axis": "at 54° to its shortest bond (to F)", "isotope": "177Hf", "quadrupole_coupling_size_MHz": 806, "highest_NQR_line_MHz": 163}, "F1": {"Vzz_1e21_V_per_m2": 11.1, "asymmetry": 0.42}, "F2": {"Vzz_1e21_V_per_m2": 9.91, "asymmetry": 0.26}, "F3": {"Vzz_1e21_V_per_m2": 12.2, "asymmetry": 0.14}, "F4": {"Vzz_1e21_V_per_m2": 7.21, "asymmetry": 0.53}}}, "ground_state": {"method": "r²SCAN+U", "program": "dft", "energy_above_hull_meV_per_atom": 102, "magnetic_order": "antiferromagnetic"}, "run_times": {"this_property": ["r²SCAN+U single point with electric field gradients (56 atoms, 48 k-points, spin-polarised): 2.1 min on 16 vCPUs (AMD EPYC)."]}}